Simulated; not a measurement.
{"formula": "Pa7Tl", "space_group": "Fm-3m", "property": "optical response and colour of a metal", "method": {"name": "r²SCAN", "program": "dft", "known_error": "In our tests on 21 metals, its reflectance near 633 nm missed the measured one by 4 percentage points in the median, but by 19 to 28 in copper, TiN and AuAl₂, and in an earlier test by 38 in VN."}, "notes": ["The spectrum is that of independent particles, without local fields or spin–orbit coupling. The free electrons' damping isn't calculated, but taken as 0.1 eV. The transitions between bands are smeared by 0.1 eV, and their lifetimes, which would smooth peaks and dips, are left out.", "A reflectance is a flat surface's at normal incidence, and the colour is that of its mirror reflection in daylight. They and ε are means over polarisations. The film is free-standing and has that mean ε, and the sunlight is AM1.5G. The sphere is far smaller than the wavelength, and a value for a range is a mean over photon energy.", "Correlation, which makes the electrons of a narrow f band heavier, is left out, so the real plasma energies are probably lower. r²SCAN misplaces the f levels of Pa, so the transitions from or to them are unreliable.", "The lowest plasmon is taken as the first energy at which ε₁ rises through zero with an ε₂ under 2, or under 5 if that zero is sharp. The strongest peak of energy loss can lie far higher. Over 8 eV ε₁ often grazes zero, so the plasmon can be many eV wide, and another zero could have counted. Its energy hasn't been tested against measurement.", "The remaining notes are on the crystal's structure and ground state.", "Few compounds of Pa have been made, so a missing competing phase is likelier than usual.", "DFT can miss strong correlation in the 5f bands of protactinium, so the real states at the Fermi level may be quite different."], "structure": {"cell": {"a": 9.241}, "sites": [["Pa", "4a", 0, 0, 0], ["Pa", "24d", 0, 0.25, 0.25], ["Tl", "4b", 0.5, 0.5, 0.5]], "relaxed_in": "r²SCAN", "starting_structure": "a calculated one from the Alexandria database"}, "values": {"unscreened_plasma_energy_of_free_electrons_eV": 4.33, "lowest_plasmon_eV": 13.03, "interband_onset_eV": null, "reflectance_percent": {"450 nm": 67, "550 nm": 71, "633 nm": 71, "650 nm": 71}, "permittivity_at_633_nm": {"ε1": -17, "ε2": 37}, "interband_ε2": {"0.5 eV": 210, "0.75 eV": 78, "1 eV": 52, "1.25 eV": 47, "1.5 eV": 44, "2 eV": 35, "3 eV": 18, "5 eV": 13}, "plasmonic_quality_−ε1/ε2_at_633_nm": 0.45, "colour_CIELAB": {"L*": 87, "a*": -2, "b*": 3, "C*": 4}, "sunlight_absorbed_by_an_opaque_piece_percent": 26, "daylight_through_a_10_nm_film_percent": 11, "absorption_of_a_small_sphere_in_water_um2_per_um3": {"400 to 700 nm": 9.7, "700 to 1350 nm": 2.6}, "mean_interband_ε2_from_800_to_2500_nm": 70}, "ground_state": {"method": "r²SCAN", "program": "dft", "energy_above_hull_meV_per_atom": 10, "magnetic_order": "none"}, "notes_on_the_results": {"notes": ["With the transitions between bands, the lowest plasmon lies at 13.03 eV, where the mean ε₁ rises through zero and ε₂, with the free electrons' part, is 0.55.", "The mean ε₂ of the transitions between bands is already over 1 at 0.3 eV, the lowest energy that is looked at, so no onset is given. A clear window, in which it stays under 1 just above the plasmon, is looked for only where the plasmon lies under 5 eV.", "The absorption of a small sphere of it in water has no strong, clear peak between 0.5 and 5 eV, but rises to 36 μm² per μm³ by 5 eV. The sphere's plasmon needs ε₁ near −3.5 and a small ε₂."]}, "run_times": {"this_property": ["r²SCAN single point with independent-particle optics (8 atoms, 7×7×7 k-mesh, 193 bands, k·p interpolation between the k-points): 2.0 min on 4 vCPUs (Intel Xeon)."]}}